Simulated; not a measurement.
{"formula": "ErFeO3", "space_group": "Pnma", "property": "altermagnetism and spin splitting", "method": {"name": "r²SCAN+U (U = 2.5 eV on Fe)", "program": "our DFT code", "known_error": "Its classing of a given order agreed with a second analysis for all 137 antiferromagnets in our tests, and r²SCAN overstated the largest splitting by 40% in the one metal that we set against photoemission (Yang et al., arXiv:2405.12575)."}, "notes": ["A mean splitting is over a k-mesh with points where symmetry allows no splitting, which in our tests made it typically 5% too low, and can hide most of a small one.", "The class leaves out the moments of the 4f electrons that are held in the core, and so holds only while those have no order of their own.", "The remaining notes are on the crystal's structure and ground state.", "Er is calculated as trivalent, with its 4f electrons held in the core, so their moment and levels are left out. Its PAW file is pslibrary's, regenerated with an added f projector that was set by agreement with VASP.", "In our tests on oxides, the gap in r²SCAN with a U missed measured ones by 0.5 eV on average, and was about as often too wide as too narrow.", "r²SCAN+U can choose the wrong magnetic order, or give one to a crystal that really has none."], "structure": {"cell": {"a": 5.575, "b": 7.587, "c": 5.23}, "sites": [["Er", "4c", 0.0716, 0.25, 0.4789], ["Fe", "4a", 0, 0, 0], ["O", "4c", 0.4555, 0.25, 0.6194], ["O", "8d", 0.1941, 0.561, 0.6907]], "relaxed_in": "r²SCAN+U (U = 2.5 eV on Fe)", "starting_structure": "a measured one from the Crystallography Open Database"}, "values": {"is_altermagnet_without_4f_moments": true, "largest_spin_moment_within_a_sphere_without_4f_moments_μB": 3.93, "wave_type": "d", "mean_splitting_in_the_top_1_eV_of_filled_states_eV": 0.021, "mean_splitting_in_the_bottom_1_eV_of_empty_states_eV": 0.006, "largest_splitting_in_those_filled_states_eV": 0.14, "is_clearly_below_other_sorts_of_order": true, "best_other_order_less_best_altermagnet_meV_per_magnetic_atom": 27}, "ground_state": {"method": "r²SCAN+U", "program": "our DFT code", "energy_above_hull_meV_per_atom": 0, "magnetic_order_without_4f_moments": "antiferromagnetic"}, "notes_on_the_results": {"notes": ["In the calculated order, spins are opposed in all of the Fe–Fe pairs at 3.79 Å and in all at 3.82 Å. The real crystal's pattern can be another.", "It is an altermagnet, of d-wave type. No translation or inversion takes one spin's atoms to the other's, but a twofold screw rotation does. So the two spins' bands are split, with a sign that changes across two surfaces through Γ. Of the orders that were searched, the best that isn't an altermagnet lies 27 meV per Fe higher. That compares the best order of each sort on the structure and k-points of the search's rougher runs, and so leaves out what each gains by relaxing. An order that alternates from cell to cell is no altermagnet. For each of the 7 distinct ways to double the cell, the one that is most like this order was also run, with no atom moved from this order's own relaxed structure. The lowest of those, which alternates across the (010) planes, lies 29 meV per Fe higher. The energy that is given for the best other order counts the lowest of the doubled cells too.", "The splittings leave out spin–orbit coupling, and are between each band and the same band of the other spin at its k-point. The largest splitting found in the top 1 eV of the filled states is 0.14 eV, between −0.93 and −0.79 eV from the valence top, at a point near k = (0.1, 0.12, 0.25). Bands are paired in order of energy, which understates a splitting where they cross. Here k is in the reciprocal axes of the conventional cell."]}, "run_times": {"this_property": ["Our DFT code, r²SCAN+U single point, 8 runs (spin-polarised): from 16 s (20 atoms, 128 k-points) to 61 s (40 atoms, 64 k-points) on 16 vCPUs (AMD EPYC), summing to 6.1 min."]}}